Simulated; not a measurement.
{"material": "amorphous Si₀.₇Y₀.₃O₁.₈₅ on InAlAs₂", "family": "amorphous insulators on silicon, germanium and other cubic channels", "design": {"channel": "InAlAs2", "host": "Si", "guest": "Y", "share": 0.3, "nitrogen": 0}, "what": "one periodic stack of amorphous Si₀.₇Y₀.₃O₁.₈₅ and InAlAs₂(001), with two interfaces", "formula": "Al24In24Y16As40O110Si37", "method": "A stack is periodic, with two abrupt interfaces on InAlAs₂(001), and has no native oxide, interlayer, hydrogen or fixed charge. Both of the channel's faces end in Al and In. The insulator has just enough extra anions to take the electrons of the faces' cut bonds. The channel is an unstrained, ordered cell of eight atoms, and not a random alloy. The insulator was melted and quenched between the faces by the learned potential PET-MAD, with every mass set to 25 u, under restraints that keep the channel whole, its back bonds free of anions, the anions apart and the film unpolarised. Then r²SCAN relaxed it for up to about eight steps at one k-point, with the channel's inner planes held, and lined up the two sides by the potentials at their atoms. The insulator's edges are medians over 6 cells of the glass alone, which PET-MAD quenched and r²SCAN relaxed. They are from PBE0 with 1/ε∞ of exact exchange, in one snapshot of PET-MAD's zero-point and 300 K vibrations. The channel's edges are HSE06's at r²SCAN's lattice, with the valence edge raised as spin–orbit coupling raises r²SCAN's. The code is our DFT code, but for the channel's lattice and spin–orbit shift and the glass's ε∞, which are VASP's.", "check_against_measurements": {"summary": "This method failed its check, against internal photoemission from one group on 12 channels and photoemission from seven groups on silicon. Between channels, a change in the insulator's conduction edge over the channel's valence edge was 0.68 eV off (root mean square), where 0.5 was allowed and predicting no change gives 0.70. A change of insulator was 0.69 eV off for electrons, against 0.64, and 0.87 for holes, against 0.92. Without silica, both were about twice as far off as predicting no change. Against internal photoemission, the conduction edges of insulators other than silica lay 0.5 eV too low on silicon, on average, and 0.5 eV too high on germanium. Barriers for holes were 0.7 eV too high on average, and Al₂O₃'s and HfO₂'s on silicon 0.9 to 2.3 eV too high. Nine of the alloy channels weren't compared, SiGe among them. The channel's gap, which the barrier for electrons subtracts, is unchecked, as are the density, the permittivity and the bonds.", "properties": {}}, "caveats": ["The potential feels no long-range field, and it sets where the ions near the interface end up, and so the interface's dipole. Melting eight pairs again in r²SCAN moved their mean barriers by up to 0.7 eV, and the standard errors leave that out.", "A stack has a gap if r²SCAN gives it over 0.3 eV at its one k-point. The others are averaged in, and the mean is unsound if they are the majority.", "By our own rule, a cell is partly crystallised if its cations' strongest Bragg peak is over half a perfect crystal's. Glassy ones have 0.15 to 0.4 of it, and some lie between.", "The hybrid's gaps of these glasses can miss those of real films by about 2 eV either way. Silica's is 9.9 eV against a measured 8.9 (Afanas'ev and Stesmans, 2000)."], "this_stack": {"electron_barrier_ev": 1.782, "hole_barrier_ev": 4.667, "r2scan_gap_at_one_k_point_ev": 1.667}, "mean_of_all_stacks": {"electron_barrier_ev": 2.525, "hole_barrier_ev": 3.926, "percent_with_a_gap": 100.0}, "partly_crystallised": false, "strongest_bragg_peak_of_the_cations": 0.119, "mean_atom_of_the_channel_faces": {"bonds_to_insulator_anions": 2.188, "bonds_to_insulator_cations": 0.062, "bonds_along_the_face": 0.0, "share_with_under_four_bonds": 0.062}, "largest_force_left_ev_angstrom": 0.137, "quench_ps": 14.1, "structure_from_learned_potential": {"lattice_angstrom": [[11.771, 0.0, 0.0], [0.0, 11.771, 0.0], [0.0, 0.0, 32.436]], "sites_fractional": [["Al", 0.0587, 0.0142, 0.4459], ["In", 0.2746, 0.286, 0.4446], ["Al", 0.0008, 0.5282, 0.4767], ["In", 0.2253, 0.7135, 0.4523], ["Al", 0.5543, 0.0309, 0.4582], ["In", 0.7918, 0.2982, 0.4538], ["Al", 0.4943, 0.5096, 0.4565], ["In", 0.7803, 0.8001, 0.4367], ["As", 0.1091, 0.3934, 0.408], ["As", 0.414, 0.1395, 0.4118], ["As", 0.1286, 0.8648, 0.4027], ["As", 0.3908, 0.6319, 0.407], ["As", 0.624, 0.3902, 0.4103], ["As", 0.8984, 0.1317, 0.4114], ["As", 0.6087, 0.8911, 0.4044], ["As", 0.9048, 0.6319, 0.4131], ["Al", 0.0109, 0.2567, 0.364], ["In", 0.2678, 0.013, 0.365], ["Al", 0.0035, 0.7513, 0.3606], ["In", 0.2525, 0.5022, 0.3631], ["Al", 0.5129, 0.2619, 0.363], ["In", 0.7608, 0.0163, 0.3627], ["Al", 0.5, 0.7533, 0.3615], ["In", 0.7588, 0.5103, 0.364], ["As", 0.1142, 0.125, 0.3175], ["As", 0.3858, 0.375, 0.3175], ["As", 0.1142, 0.625, 0.3175], ["As", 0.3858, 0.875, 0.3175], ["As", 0.6142, 0.125, 0.3175], ["As", 0.8858, 0.375, 0.3175], ["As", 0.6142, 0.625, 0.3175], ["As", 0.8858, 0.875, 0.3175], ["Al", 0.0, 0.0, 0.2722], ["In", 0.25, 0.25, 0.2722], ["Al", 0.0, 0.5, 0.2722], ["In", 0.25, 0.75, 0.2722], ["Al", 0.5, 0.0, 0.2722], ["In", 0.75, 0.25, 0.2722], ["Al", 0.5, 0.5, 0.2722], ["In", 0.75, 0.75, 0.2722], ["As", 0.1142, 0.375, 0.2268], ["As", 0.3858, 0.125, 0.2268], ["As", 0.1142, 0.875, 0.2268], ["As", 0.3858, 0.625, 0.2268], ["As", 0.6142, 0.375, 0.2268], ["As", 0.8858, 0.125, 0.2268], ["As", 0.6142, 0.875, 0.2268], ["As", 0.8858, 0.625, 0.2268], ["Al", 0.0, 0.25, 0.1814], ["In", 0.25, 0.0, 0.1814], ["Al", 0.0, 0.75, 0.1814], ["In", 0.25, 0.5, 0.1814], ["Al", 0.5, 0.25, 0.1814], ["In", 0.75, 0.0, 0.1814], ["Al", 0.5, 0.75, 0.1814], ["In", 0.75, 0.5, 0.1814], ["As", 0.1142, 0.125, 0.1361], ["As", 0.3858, 0.375, 0.1361], ["As", 0.1142, 0.625, 0.1361], ["As", 0.3858, 0.875, 0.1361], ["As", 0.6142, 0.125, 0.1361], ["As", 0.8858, 0.375, 0.1361], ["As", 0.6142, 0.625, 0.1361], ["As", 0.8858, 0.875, 0.1361], ["Al", 0.9969, 0.0033, 0.091], ["In", 0.2491, 0.2546, 0.0911], ["Al", 0.0028, 0.4964, 0.0923], ["In", 0.252, 0.7491, 0.0885], ["Al", 0.5145, 0.9896, 0.0897], ["In", 0.7504, 0.2479, 0.0883], ["Al", 0.4937, 0.5011, 0.0879], ["In", 0.7511, 0.7498, 0.0914], ["As", 0.1303, 0.3955, 0.0468], ["As", 0.3846, 0.1153, 0.0495], ["As", 0.0953, 0.8671, 0.0445], ["As", 0.3952, 0.6375, 0.0409], ["As", 0.602, 0.3617, 0.042], ["As", 0.8918, 0.1262, 0.0434], ["As", 0.6341, 0.8728, 0.0418], ["As", 0.8819, 0.6135, 0.0495], ["Al", 0.0226, 0.2594, 0.0065], ["In", 0.2235, 0.014, 0.0095], ["Al", 0.9871, 0.7239, 0.997], ["In", 0.2278, 0.5549, 0.9951], ["Al", 0.4785, 0.2291, 0.9964], ["In", 0.8195, 0.9502, 0.9938], ["Al", 0.5222, 0.7487, 0.9838], ["In", 0.7219, 0.5169, 0.0058], ["O", 0.4074, 0.0464, 0.7543], ["O", 0.6525, 0.1944, 0.8812], ["O", 0.661, 0.8274, 0.6165], ["O", 0.3575, 0.7711, 0.8098], ["O", 0.4873, 0.9121, 0.5855], ["O", 0.5561, 0.6842, 0.7911], ["O", 0.0555, 0.5147, 0.6784], ["O", 0.6943, 0.3477, 0.5057], ["O", 0.6728, 0.8105, 0.8885], ["O", 0.1631, 0.8882, 0.5709], ["O", 0.538, 0.2075, 0.544], ["Si", 0.3295, 0.3679, 0.9326], ["Si", 0.2451, 0.755, 0.8376], ["O", 0.748, 0.2685, 0.7532], ["O", 0.3799, 0.4314, 0.4732], ["Si", 0.5645, 0.8703, 0.8712], ["Si", 0.2841, 0.0764, 0.6711], ["Si", 0.1762, 0.6265, 0.7642], ["Si", 0.4303, 0.9519, 0.7214], ["Si", 0.1222, 0.9787, 0.6053], ["Y", 0.5805, 0.4065, 0.7575], ["O", 0.7034, 0.5275, 0.7876], ["Si", 0.6176, 0.8812, 0.5732], ["Y", 0.1398, 0.3326, 0.7069], ["O", 0.0732, 0.9613, 0.4978], ["Y", 0.7652, 0.7619, 0.6681], ["O", 0.1379, 0.4948, 0.7693], ["Si", 0.6475, 0.1682, 0.7527], ["O", 0.5468, 0.6042, 0.4942], ["Si", 0.8706, 0.3696, 0.9356], ["Si", 0.0736, 0.9479, 0.8322], ["O", 0.5325, 0.9977, 0.8922], ["O", 0.9116, 0.1195, 0.7455], ["O", 0.4498, 0.5866, 0.8751], ["O", 0.008, 0.9505, 0.8758], ["O", 0.8657, 0.8998, 0.7223], ["O", 0.9594, 0.3338, 0.7295], ["Si", 0.5353, 0.1113, 0.6712], ["O", 0.0098, 0.8646, 0.8022], ["O", 0.9487, 0.0029, 0.9541], ["Y", 0.4303, 0.0674, 0.55], ["O", 0.5772, 0.1902, 0.7096], ["O", 0.1172, 0.0629, 0.8122], ["O", 0.2629, 0.7, 0.8826], ["O", 0.2712, 0.4878, 0.9378], ["O", 0.4053, 0.1372, 0.6568], ["O", 0.1224, 0.6907, 0.6168], ["Y", 0.7621, 0.6785, 0.9251], ["Y", 0.8439, 0.7382, 0.5409], ["O", 0.7209, 0.5937, 0.5478], ["O", 0.5112, 0.6394, 0.5779], ["O", 0.6745, 0.4638, 0.7015], ["O", 0.4791, 0.9838, 0.4986], ["Si", 0.8881, 0.2515, 0.7595], ["O", 0.2192, 0.1512, 0.7053], ["O", 0.2011, 0.8848, 0.8464], ["O", 0.7223, 0.7353, 0.7371], ["O", 0.5629, 0.218, 0.7865], ["O", 0.2717, 0.4556, 0.689], ["Si", 0.4822, 0.5031, 0.5908], ["O", 0.9745, 0.3366, 0.9651], ["O", 0.2208, 0.0546, 0.6269], ["O", 0.292, 0.4762, 0.829], ["O", 0.0591, 0.9043, 0.6398], ["O", 0.7572, 0.5828, 0.6452], ["O", 0.7028, 0.0477, 0.9431], ["O", 0.9104, 0.3646, 0.8869], ["O", 0.4124, 0.6955, 0.9497], ["O", 0.227, 0.3053, 0.7763], ["Si", 0.9551, 0.3745, 0.8404], ["O", 0.8324, 0.1107, 0.6072], ["Y", 0.116, 0.1655, 0.516], ["Si", 0.1708, 0.1595, 0.9385], ["O", 0.9627, 0.7268, 0.6712], ["Y", 0.5056, 0.23, 0.85], ["Si", 0.6334, 0.5483, 0.6652], ["O", 0.1346, 0.1387, 0.4521], ["O", 0.0684, 0.1421, 0.9068], ["O", 0.7205, 0.3209, 0.581], ["O", 0.2554, 0.817, 0.5021], ["O", 0.0916, 0.3102, 0.6413], ["O", 0.4065, 0.3336, 0.971], ["Si", 0.0213, 0.7737, 0.6276], ["Y", 0.4716, 0.7731, 0.6379], ["O", 0.7811, 0.0542, 0.6795], ["O", 0.7894, 0.6943, 0.8106], ["O", 0.322, 0.9466, 0.6883], ["O", 0.236, 0.2905, 0.5097], ["Si", 0.7473, 0.1583, 0.913], ["O", 0.1472, 0.5685, 0.4823], ["O", 0.4079, 0.3693, 0.889], ["O", 0.3463, 0.4969, 0.5866], ["Si", 0.3914, 0.6879, 0.9019], ["O", 0.3567, 0.1177, 0.843], ["Y", 0.9112, 0.7679, 0.7639], ["Si", 0.7883, 0.5596, 0.829], ["Si", 0.9198, 0.1345, 0.5723], ["O", 0.6383, 0.6558, 0.973], ["O", 0.5865, 0.6779, 0.6739], ["O", 0.8214, 0.8885, 0.4948], ["Si", 0.1898, 0.41, 0.8054], ["O", 0.9074, 0.4958, 0.8219], ["Si", 0.7571, 0.1544, 0.6456], ["Y", 0.8561, 0.4326, 0.6755], ["O", 0.4642, 0.833, 0.7427], ["O", 0.5318, 0.8919, 0.9615], ["O", 0.622, 0.1319, 0.6337], ["O", 0.7383, 0.5604, 0.8731], ["O", 0.161, 0.6827, 0.809], ["Si", 0.4139, 0.4692, 0.8531], ["O", 0.2529, 0.044, 0.5296], ["O", 0.7945, 0.2707, 0.6639], ["O", 0.9224, 0.3989, 0.4847], ["Si", 0.034, 0.3591, 0.6002], ["O", 0.8555, 0.1069, 0.889], ["Si", 0.1898, 0.9202, 0.5221], ["Si", 0.5671, 0.0124, 0.9434], ["Si", 0.355, 0.5588, 0.7044], ["Y", 0.332, 0.9865, 0.8852], ["O", 0.1331, 0.1698, 0.9867], ["Si", 0.7668, 0.0099, 0.5114], ["O", 0.6959, 0.9814, 0.554], ["O", 0.5471, 0.888, 0.8211], ["O", 0.873, 0.7799, 0.9685], ["O", 0.8907, 0.5914, 0.7258], ["O", 0.0927, 0.3792, 0.8384], ["O", 0.7777, 0.2663, 0.9418], ["O", 0.5336, 0.9769, 0.6873], ["O", 0.9351, 0.6039, 0.5174], ["Y", 0.2624, 0.1263, 0.7826], ["O", 0.9131, 0.2762, 0.8081], ["O", 0.6918, 0.0709, 0.4765], ["Y", 0.2597, 0.4628, 0.5238], ["O", 0.1272, 0.4323, 0.5747], ["O", 0.9787, 0.2612, 0.5656], ["O", 0.5044, 0.413, 0.8223], ["O", 0.5025, 0.1237, 0.959], ["O", 0.4657, 0.5075, 0.7248], ["Y", 0.2041, 0.5353, 0.63], ["Si", 0.5982, 0.6464, 0.5369], ["O", 0.295, 0.6353, 0.7413], ["Si", 0.6206, 0.3138, 0.5475], ["O", 0.7069, 0.0452, 0.755], ["O", 0.441, 0.8118, 0.8836], ["O", 0.0989, 0.6554, 0.9765], ["O", 0.9238, 0.4365, 0.6085], ["O", 0.6315, 0.7831, 0.5367], ["Si", 0.48, 0.7982, 0.7909], ["Si", 0.967, 0.0464, 0.9085], ["O", 0.5408, 0.4846, 0.6351], ["O", 0.0386, 0.0654, 0.5799], ["O", 0.909, 0.7831, 0.5994], ["O", 0.2436, 0.2638, 0.9215], ["Si", 0.6846, 0.6657, 0.776], ["O", 0.2485, 0.0423, 0.9408], ["O", 0.8709, 0.0973, 0.5271], ["Y", 0.832, 0.4398, 0.5462], ["O", 0.3552, 0.6414, 0.663], ["Si", 0.823, 0.0272, 0.7258], ["Si", 0.0026, 0.6214, 0.7012], ["O", 0.8143, 0.4911, 0.9488], ["O", 0.5348, 0.4264, 0.555], ["O", 0.0826, 0.6903, 0.735]]}, "structure_after_r2scan": {"lattice_angstrom": [[11.771, 0.0, 0.0], [0.0, 11.771, 0.0], [0.0, 0.0, 32.436]], "sites_fractional": [["Al", 0.048, 0.0077, 0.4471], ["In", 0.2623, 0.2707, 0.4461], ["Al", 0.9871, 0.5189, 0.4775], ["In", 0.2136, 0.7034, 0.454], ["Al", 0.5392, 0.017, 0.455], ["In", 0.7796, 0.2881, 0.4534], ["Al", 0.4795, 0.4982, 0.4567], ["In", 0.7681, 0.7881, 0.4383], ["As", 0.1035, 0.3856, 0.4093], ["As", 0.4068, 0.1352, 0.4109], ["As", 0.1247, 0.8601, 0.4046], ["As", 0.3817, 0.6276, 0.4087], ["As", 0.6162, 0.3851, 0.4105], ["As", 0.8906, 0.1252, 0.4123], ["As", 0.6038, 0.8802, 0.4029], ["As", 0.8992, 0.6276, 0.4139], ["Al", 0.0059, 0.2518, 0.3643], ["In", 0.2622, 0.0076, 0.3651], ["Al", 0.0004, 0.7491, 0.3611], ["In", 0.2465, 0.4964, 0.3637], ["Al", 0.5083, 0.2582, 0.3625], ["In", 0.7554, 0.0089, 0.3627], ["Al", 0.4928, 0.7455, 0.3612], ["In", 0.7537, 0.5055, 0.3642], ["As", 0.1142, 0.125, 0.3175], ["As", 0.3858, 0.375, 0.3175], ["As", 0.1142, 0.625, 0.3175], ["As", 0.3858, 0.875, 0.3175], ["As", 0.6142, 0.125, 0.3175], ["As", 0.8858, 0.375, 0.3175], ["As", 0.6142, 0.625, 0.3175], ["As", 0.8858, 0.875, 0.3175], ["Al", 0.0, 0.0, 0.2722], ["In", 0.25, 0.25, 0.2722], ["Al", 0.0, 0.5, 0.2722], ["In", 0.25, 0.75, 0.2722], ["Al", 0.5, 0.0, 0.2722], ["In", 0.75, 0.25, 0.2722], ["Al", 0.5, 0.5, 0.2722], ["In", 0.75, 0.75, 0.2722], ["As", 0.1142, 0.375, 0.2268], ["As", 0.3858, 0.125, 0.2268], ["As", 0.1142, 0.875, 0.2268], ["As", 0.3858, 0.625, 0.2268], ["As", 0.6142, 0.375, 0.2268], ["As", 0.8858, 0.125, 0.2268], ["As", 0.6142, 0.875, 0.2268], ["As", 0.8858, 0.625, 0.2268], ["Al", 0.0, 0.25, 0.1814], ["In", 0.25, 0.0, 0.1814], ["Al", 0.0, 0.75, 0.1814], ["In", 0.25, 0.5, 0.1814], ["Al", 0.5, 0.25, 0.1814], ["In", 0.75, 0.0, 0.1814], ["Al", 0.5, 0.75, 0.1814], ["In", 0.75, 0.5, 0.1814], ["As", 0.1142, 0.125, 0.1361], ["As", 0.3858, 0.375, 0.1361], ["As", 0.1142, 0.625, 0.1361], ["As", 0.3858, 0.875, 0.1361], ["As", 0.6142, 0.125, 0.1361], ["As", 0.8858, 0.375, 0.1361], ["As", 0.6142, 0.625, 0.1361], ["As", 0.8858, 0.875, 0.1361], ["Al", 0.9947, 0.0039, 0.0909], ["In", 0.2456, 0.2578, 0.0912], ["Al", 0.001, 0.4968, 0.0918], ["In", 0.2497, 0.7501, 0.0893], ["Al", 0.5126, 0.9906, 0.0898], ["In", 0.7483, 0.2492, 0.089], ["Al", 0.4923, 0.5014, 0.0884], ["In", 0.7487, 0.7518, 0.0914], ["As", 0.1219, 0.3908, 0.0447], ["As", 0.3822, 0.1166, 0.0503], ["As", 0.0901, 0.8628, 0.0449], ["As", 0.3886, 0.6354, 0.0414], ["As", 0.5963, 0.3591, 0.0424], ["As", 0.8814, 0.1206, 0.0436], ["As", 0.6261, 0.8701, 0.0408], ["As", 0.8779, 0.6138, 0.0492], ["Al", 0.0104, 0.2509, 0.0066], ["In", 0.2226, 0.0095, 0.0126], ["Al", 0.9798, 0.7219, 0.9955], ["In", 0.2199, 0.5533, 0.9959], ["Al", 0.4737, 0.2269, 0.9964], ["In", 0.8089, 0.9441, 0.9939], ["Al", 0.5104, 0.7439, 0.9847], ["In", 0.7153, 0.5162, 0.0076], ["O", 0.3849, 0.028, 0.7563], ["O", 0.6427, 0.1817, 0.8783], ["O", 0.6355, 0.8176, 0.6179], ["O", 0.3341, 0.765, 0.8109], ["O", 0.4613, 0.8918, 0.5841], ["O", 0.5322, 0.6699, 0.792], ["O", 0.0331, 0.4958, 0.6803], ["O", 0.6788, 0.338, 0.5053], ["O", 0.6561, 0.8029, 0.8888], ["O", 0.1292, 0.8709, 0.573], ["O", 0.5228, 0.1918, 0.5412], ["Si", 0.3152, 0.3631, 0.9347], ["Si", 0.224, 0.7427, 0.8395], ["O", 0.7204, 0.2486, 0.7549], ["O", 0.3664, 0.4187, 0.4742], ["Si", 0.5467, 0.8606, 0.8714], ["Si", 0.2565, 0.0595, 0.6734], ["Si", 0.1554, 0.6102, 0.7666], ["Si", 0.4056, 0.9352, 0.7225], ["Si", 0.092, 0.9613, 0.6079], ["Y", 0.5548, 0.3885, 0.7582], ["O", 0.6765, 0.5101, 0.7894], ["Si", 0.5942, 0.8664, 0.5738], ["Y", 0.1159, 0.3153, 0.7087], ["O", 0.0564, 0.9516, 0.4991], ["Y", 0.7406, 0.7474, 0.6675], ["O", 0.1163, 0.4789, 0.7715], ["Si", 0.6175, 0.1503, 0.7542], ["O", 0.5292, 0.5897, 0.4959], ["Si", 0.8493, 0.3587, 0.9367], ["Si", 0.0483, 0.9308, 0.8317], ["O", 0.5134, 0.9889, 0.8919], ["O", 0.8814, 0.0988, 0.7486], ["O", 0.4292, 0.5743, 0.8739], ["O", 0.9761, 0.9406, 0.8737], ["O", 0.8333, 0.8829, 0.7229], ["O", 0.9338, 0.3112, 0.7304], ["Si", 0.5074, 0.0959, 0.6721], ["O", 0.9876, 0.8428, 0.8024], ["O", 0.939, 0.9946, 0.954], ["Y", 0.4172, 0.0489, 0.5459], ["O", 0.5485, 0.1747, 0.7109], ["O", 0.0931, 0.0431, 0.8101], ["O", 0.2465, 0.6908, 0.8847], ["O", 0.2641, 0.4868, 0.9381], ["O", 0.3768, 0.1211, 0.6588], ["O", 0.0946, 0.6719, 0.6203], ["Y", 0.7484, 0.6709, 0.9255], ["Y", 0.8291, 0.7231, 0.5428], ["O", 0.7057, 0.5785, 0.5487], ["O", 0.4955, 0.6206, 0.5793], ["O", 0.6516, 0.4493, 0.7035], ["O", 0.4582, 0.9666, 0.4938], ["Si", 0.8606, 0.2323, 0.761], ["O", 0.1941, 0.1358, 0.7077], ["O", 0.1737, 0.87, 0.8487], ["O", 0.6986, 0.7112, 0.7361], ["O", 0.5333, 0.2007, 0.7878], ["O", 0.2479, 0.4404, 0.6908], ["Si", 0.4639, 0.4847, 0.5919], ["O", 0.9546, 0.3198, 0.9645], ["O", 0.1896, 0.036, 0.6303], ["O", 0.2683, 0.4573, 0.8319], ["O", 0.0299, 0.8861, 0.6427], ["O", 0.7345, 0.5659, 0.647], ["O", 0.6903, 0.0359, 0.9405], ["O", 0.8859, 0.3526, 0.8876], ["O", 0.4041, 0.6847, 0.9498], ["O", 0.2044, 0.289, 0.7781], ["Si", 0.9295, 0.3595, 0.8411], ["O", 0.809, 0.0941, 0.6095], ["Y", 0.1035, 0.1527, 0.5199], ["Si", 0.163, 0.15, 0.9402], ["O", 0.9377, 0.7082, 0.6762], ["Y", 0.4861, 0.2125, 0.8526], ["Si", 0.61, 0.5322, 0.6668], ["O", 0.1259, 0.1295, 0.4562], ["O", 0.073, 0.1153, 0.9051], ["O", 0.7062, 0.2988, 0.5795], ["O", 0.2331, 0.7991, 0.5069], ["O", 0.0715, 0.2947, 0.6426], ["O", 0.3937, 0.3284, 0.9726], ["Si", 0.994, 0.7545, 0.6319], ["Y", 0.4469, 0.7548, 0.6367], ["O", 0.7523, 0.0417, 0.6811], ["O", 0.7648, 0.6781, 0.8101], ["O", 0.2945, 0.9309, 0.691], ["O", 0.2276, 0.2736, 0.5131], ["Si", 0.7329, 0.1513, 0.9128], ["O", 0.1334, 0.5578, 0.4847], ["O", 0.392, 0.3559, 0.8908], ["O", 0.3276, 0.4814, 0.5882], ["Si", 0.376, 0.6751, 0.9026], ["O", 0.3335, 0.103, 0.8454], ["Y", 0.8863, 0.7509, 0.7631], ["Si", 0.7634, 0.5447, 0.8299], ["Si", 0.8942, 0.1211, 0.5739], ["O", 0.628, 0.652, 0.974], ["O", 0.5619, 0.6621, 0.6733], ["O", 0.8002, 0.8748, 0.4988], ["Si", 0.1667, 0.393, 0.8073], ["O", 0.8822, 0.4806, 0.8225], ["Si", 0.7292, 0.1397, 0.6464], ["Y", 0.8322, 0.4159, 0.6768], ["O", 0.4416, 0.8167, 0.7434], ["O", 0.512, 0.8883, 0.9618], ["O", 0.594, 0.117, 0.6346], ["O", 0.7157, 0.55, 0.8743], ["O", 0.1427, 0.6652, 0.8118], ["Si", 0.3931, 0.4537, 0.8541], ["O", 0.2342, 0.0246, 0.5352], ["O", 0.7644, 0.2568, 0.6647], ["O", 0.9089, 0.3889, 0.4853], ["Si", 0.0132, 0.3431, 0.6014], ["O", 0.8516, 0.1143, 0.8923], ["Si", 0.1671, 0.9043, 0.5253], ["Si", 0.5528, 0.0063, 0.9428], ["Si", 0.3311, 0.544, 0.7057], ["Y", 0.3101, 0.9699, 0.8869], ["O", 0.1178, 0.1566, 0.9875], ["Si", 0.7427, 0.9967, 0.5126], ["O", 0.6641, 0.9716, 0.554], ["O", 0.528, 0.8749, 0.8211], ["O", 0.8619, 0.7735, 0.9678], ["O", 0.8721, 0.5663, 0.7299], ["O", 0.067, 0.3628, 0.8393], ["O", 0.7504, 0.2604, 0.9429], ["O", 0.5069, 0.9617, 0.688], ["O", 0.921, 0.5899, 0.5197], ["Y", 0.2419, 0.1105, 0.7848], ["O", 0.8865, 0.2605, 0.8094], ["O", 0.6735, 0.0571, 0.4763], ["Y", 0.2459, 0.4482, 0.5241], ["O", 0.1071, 0.4147, 0.5757], ["O", 0.9576, 0.2457, 0.5672], ["O", 0.4805, 0.3958, 0.8227], ["O", 0.4982, 0.1232, 0.9581], ["O", 0.443, 0.4929, 0.7253], ["Y", 0.1813, 0.5164, 0.631], ["Si", 0.5823, 0.6301, 0.5382], ["O", 0.2741, 0.6193, 0.7437], ["Si", 0.6054, 0.2973, 0.5462], ["O", 0.6751, 0.0266, 0.7559], ["O", 0.4249, 0.7998, 0.8841], ["O", 0.0946, 0.6563, 0.9754], ["O", 0.9031, 0.4203, 0.61], ["O", 0.6145, 0.7668, 0.5387], ["Si", 0.4582, 0.7853, 0.7918], ["Si", 0.9566, 0.0378, 0.9085], ["O", 0.5193, 0.4654, 0.6368], ["O", 0.0115, 0.0501, 0.5825], ["O", 0.8787, 0.7619, 0.6049], ["O", 0.2209, 0.2656, 0.9257], ["Si", 0.6595, 0.6473, 0.7761], ["O", 0.2526, 0.0417, 0.9436], ["O", 0.8447, 0.0837, 0.5293], ["Y", 0.8169, 0.4244, 0.5459], ["O", 0.3302, 0.6268, 0.6645], ["Si", 0.7918, 0.0106, 0.7272], ["Si", 0.9812, 0.6001, 0.7045], ["O", 0.801, 0.4833, 0.9497], ["O", 0.5186, 0.4077, 0.5568], ["O", 0.0617, 0.6722, 0.7372]]}, "definitions": "The barrier for holes is the channel's valence edge less the insulator's, and that for electrons is the insulator's conduction edge less the channel's. By our own rule, the glass's valence edge passes over one filled level for every 20 anions, which in oxides usually puts it 0.2 to 0.7 eV under the highest, and with nitrogen can put it further. Its conduction edge passes over up to as many empty levels that are spread over fewer than ten atoms.", "run_times": ["r²SCAN and HSE06 on the channel's crystal in our DFT code (8 atoms): 322 s on 16 vCPUs (Intel Xeon).", "melt, quench and vibrations of the glass with PET-MAD, 6 runs (114 atoms): 1,018 to 1,078 s each on 4 vCPUs (Intel Xeon).", "r²SCAN relaxation of the glass in our DFT code, 6 runs (114 atoms): 362 to 572 s each on 16 vCPUs (AMD EPYC, Intel Xeon).", "levels of the glass in our DFT code, once with HSE06 and twice with dielectric-dependent PBE0, 6 runs (114 atoms): 192 to 746 s each on 16 vCPUs (AMD EPYC, Intel Xeon).", "melt and quench of the insulator on the channel with PET-MAD, 10 runs (251 atoms): 737 to 5,309 s each on 16 vCPUs (AMD EPYC, Intel Xeon).", "r²SCAN relaxation of the stack in our DFT code, 10 runs (251 atoms): 177 to 470 s each on 16 vCPUs (AMD EPYC, Intel Xeon)."]}